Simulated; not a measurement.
{"formula": "Zr2ON2", "space_group": "P1", "property": "effective masses", "method": {"name": "r²SCAN without spin–orbit coupling or phonons, as the bare bands' conductivity masses, averaged over each edge's carriers at 300 K", "program": "The DFT code and BoltzTraP2 26.3.1", "known_error": "In our tests against HSE06 with spin–orbit coupling, r²SCAN's mean masses were 8% off for the electrons of 12 semiconductors and 13% off for the holes of nine, which were mostly too light."}, "notes": ["A carrier's mass is the harmonic mean over directions.", "The distance to the next band is the least at one k-point, among the states within 0.1 eV of the edge.", "Coordinates of k are in the reciprocal axes of the conventional cell.", "The remaining notes are on the crystal's structure and ground state.", "The gap in r²SCAN is typically 20 to 30% too narrow, by our tests."], "structure": {"cell": {"a": 8.772, "b": 8.777, "c": 8.796, "alpha": 109.43, "beta": 109.42, "gamma": 109.43}, "sites": [["Zr", "1a", 0, 0, 0], ["Zr", "1a", 0.0034, 0.5009, 0.4927], ["Zr", "1a", 0.0417, 0.7843, 0.3204], ["Zr", "1a", 0.2204, 0.7494, 0.0427], ["Zr", "1a", 0.2468, 0.0384, 0.7793], ["Zr", "1a", 0.255, 0.5306, 0.274], ["Zr", "1a", 0.2833, 0.3145, 0.5337], ["Zr", "1a", 0.4686, 0.2919, 0.2493], ["Zr", "1a", 0.5011, 0.0689, 0.5691], ["Zr", "1a", 0.5083, 0.5642, 0.0707], ["Zr", "1a", 0.5472, 0.7828, 0.8189], ["Zr", "1a", 0.7258, 0.2554, 0.0321], ["Zr", "1a", 0.7561, 0.5425, 0.7958], ["Zr", "1a", 0.7682, 0.0334, 0.2855], ["Zr", "1a", 0.7939, 0.8163, 0.5347], ["Zr", "1a", 0.9738, 0.2852, 0.7532], ["O", "1a", 0.2691, 0.9977, 0.0209], ["O", "1a", 0.2881, 0.5862, 0.5601], ["O", "1a", 0.4779, 0.9811, 0.7651], ["O", "1a", 0.4828, 0.814, 0.0487], ["O", "1a", 0.5336, 0.2929, 0.51], ["O", "1a", 0.7093, 0.0237, 0.5082], ["O", "1a", 0.7205, 0.2746, 0.3046], ["O", "1a", 0.9924, 0.5461, 0.7497], ["N", "1a", 0.0186, 0.7618, 0.5628], ["N", "1a", 0.0258, 0.2645, 0.5219], ["N", "1a", 0.0286, 0.0806, 0.7959], ["N", "1a", 0.2144, 0.2612, 0.255], ["N", "1a", 0.222, 0.4937, 0.0114], ["N", "1a", 0.2513, 0.0718, 0.5507], ["N", "1a", 0.3071, 0.8094, 0.3191], ["N", "1a", 0.4964, 0.303, 0.0142], ["N", "1a", 0.5145, 0.5245, 0.8152], ["N", "1a", 0.528, 0.5654, 0.3303], ["N", "1a", 0.7394, 0.7598, 0.7379], ["N", "1a", 0.7636, 0.3014, 0.8239], ["N", "1a", 0.7889, 0.7995, 0.2727], ["N", "1a", 0.7944, 0.0447, 0.0563], ["N", "1a", 0.9824, 0.4986, 0.2432], ["N", "1a", 0.984, 0.7709, 0.0531]], "relaxed_in": "r²SCAN", "starting_structure": "a calculated one from the Materials Project"}, "values": {"electron_mass_mₑ": 0.72, "electron_masses_by_direction_mₑ": {"at 38° from c": 0.66, "at 28° from the normal to the ac plane": 0.74, "at 42° from b": 0.77}, "electron_density_of_states_mass_mₑ": 0.71, "effective_density_of_conduction_states_at_300_K_per_cm3": 1.5e+19, "conduction_bottom_at": "Γ", "distance_to_the_next_conduction_band_eV": 0.63, "hole_mass_mₑ": 1.7, "hole_masses_by_direction_mₑ": {"at 39° from the normal to the ac plane": 0.95, "at 23° from the normal to the ab plane": 2.0, "at 39° from a": 5.0}, "hole_density_of_states_mass_mₑ": 2.7, "effective_density_of_valence_states_at_300_K_per_cm3": 1.1e+20, "valence_top_at": "near k = (0.38, −0.38, 0.31)", "distance_to_the_next_valence_band_eV": 0.13}, "ground_state": {"method": "r²SCAN", "program": "dft", "energy_above_hull_meV_per_atom": 0, "magnetic_order": "none"}, "run_times": {"this_property": ["r²SCAN single point with band energies, 6 runs (40 atoms, 3×3×3 k-mesh): from 33 s (bands at 1 k-point) to 2.1 min (bands at 320 k-points) on 16 vCPUs, summing to 8.1 min.", "BoltzTraP2, band interpolation and Boltzmann transport (40 atoms, 6 bands, 589 irreducible k-points): 5 s on 4 vCPUs (Intel Xeon).", "Together these used 2.2 vCPU-hours."]}}